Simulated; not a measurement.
{"formula": "KIn2Sn2Br7", "space_group": "Imm2", "property": "electric field gradients and quadrupole couplings", "method": {"name": "r²SCAN+rVV10", "program": "dft", "known_error": "In our tests on 74 crystals, 83 quadrupole couplings of various elements lay typically 10% from the measured ones, and within 25% four times in five, though small ones can be far off."}, "notes": ["The gradients are for atoms at rest. Vzz is the tensor's principal value of largest size. A coupling is the size of eQVzz/h, for the isotope's tabulated quadrupole moment Q (Stone, IAEA, INDC(NDS)-0833, 2021). A site's number counts its element's sites in the structure's order.", "Spin–orbit coupling is left out, which can move the gradients at and beside In and Sn. In our tests it moved some heavy elements' by next to nothing, and Bi's in Bi₂Se₃ by over half.", "The remaining notes are on the crystal's structure and ground state.", "The gap of a halide in r²SCAN+rVV10 is typically 25 to 35% too narrow, by our tests.", "With spin–orbit coupling a gap in r²SCAN+rVV10 is usually too narrow, so it needn't be nearer the real one than the gap without."], "values": {"sites": {"K": {"Vzz_1e21_V_per_m2": -0.67, "asymmetry": 0.11, "isotope": "39K", "quadrupole_coupling_size_MHz": 0.973, "highest_NQR_line_MHz": 0.487}, "In": {"Vzz_1e21_V_per_m2": -5.63, "asymmetry": 0.07, "isotope": "115In", "quadrupole_coupling_size_MHz": 105, "highest_NQR_line_MHz": 17.5}, "Sn": {"Vzz_1e21_V_per_m2": -8.37, "asymmetry": 0.72}, "Br1": {"Vzz_1e21_V_per_m2": 26.4, "asymmetry": 0.0, "Vzz_axis": "along b", "isotope": "79Br", "quadrupole_coupling_size_MHz": 197, "highest_NQR_line_MHz": 98.4}, "Br2": {"Vzz_1e21_V_per_m2": 24.3, "asymmetry": 0.18, "Vzz_axis": "along a (towards a neighbouring Sn)", "isotope": "79Br", "quadrupole_coupling_size_MHz": 182, "highest_NQR_line_MHz": 91.3}, "Br3": {"Vzz_1e21_V_per_m2": 1.75, "asymmetry": 0.52, "Vzz_axis": "at 13° to its shortest bond (to In)", "isotope": "79Br", "quadrupole_coupling_size_MHz": 13.0, "highest_NQR_line_MHz": 6.8}, "Br4": {"Vzz_1e21_V_per_m2": 22.9, "asymmetry": 0.1, "Vzz_axis": "towards a neighbouring Sn", "isotope": "79Br", "quadrupole_coupling_size_MHz": 171, "highest_NQR_line_MHz": 85.5}}}, "structure": {"cell": {"a": 5.749, "b": 23.985, "c": 6.373}, "sites": [["K", "2a", 0, 0, 0], ["In", "4d", 0, 0.2917, 0.519], ["Sn", "4d", 0, 0.3849, 0.9097], ["Br", "2b", 0, 0.5, 0.7986], ["Br", "4d", 0, 0.1134, 0.3624], ["Br", "4d", 0, 0.2635, 0.0645], ["Br", "4d", 0, 0.415, 0.3182]], "relaxed_in": "r²SCAN+rVV10", "starting_structure": "a calculated one from the Alexandria database"}, "ground_state": {"method": "r²SCAN+rVV10", "program": "dft", "energy_above_hull_meV_per_atom": 89, "magnetic_order": "none"}, "notes_on_the_results": {"notes": ["By Löwdin's projections, Br1's p orbital along the axis of Vzz holds 1.62 electrons, and the two across it 1.92 each on average; Br2's p orbital along the axis of Vzz holds 1.62 electrons, and the two across it 1.92 each on average; Br4's p orbital along the axis of Vzz holds 1.64 electrons, and the two across it 1.89 each on average. These counts move charge from anions to cations, so they compare only between sites with like neighbours, and to about 0.03 electron. In our tests such counts followed large changes of a gradient, but not always those of about 10%."]}, "run_times": {"this_property": ["r²SCAN+rVV10 single point with electric field gradients (12 atoms, 100 k-points): 65 s on 4 vCPUs (Intel Xeon).", "r²SCAN+rVV10 single point (12 atoms, 100 k-points): 88 s on 4 vCPUs (Intel Xeon).", "Together these used 10 vCPU-minutes."]}}